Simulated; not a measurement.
{"formula": "Ni3S4", "space_group": "Fd-3m", "property": "relaxed structure and ground state", "method": {"name": "PBE", "program": "VASP 6.6.1", "in_general": "The crystal is relaxed with density functional theory in VASP, a plane-wave PAW code, using PBE, a GGA functional, with spin. DFT starts from a learned potential's guess (PET-MAD or PET-OMat) where that lies near the starting structure, and from the starting structure too where the guess goes far. A few collinear magnetic orders are tried wherever a moment survives, and the relaxation keeps the starting symmetry unless such an order lowers it. All this is at 0 K, for perfectly ordered crystals, without zero-point energy, spin–orbit coupling, a Hubbard U or long-range dispersion forces. VASP gives the energies, forces and stresses, and our own optimiser moves the atoms and the cell, with the stress corrected for the finite cutoff."}, "structure": {"origin_choice": 2, "cell": {"a": 9.463}, "sites": [["Ni", "8a", 0.125, 0.125, 0.125], ["Ni", "16d", 0.5, 0.5, 0.5], ["S", "32e", 0.2587, 0.2587, 0.2587]], "relaxed_in": "PBE", "starting_structure": "a measured one from the Crystallography Open Database", "before_relaxation": {"space_group": "Fd-3m", "origin_choice": 2, "cell": {"a": 9.457}, "sites": [["Ni", "8a", 0.125, 0.125, 0.125], ["Ni", "16d", 0.5, 0.5, 0.5], ["S", "32e", 0.26, 0.26, 0.26]]}}, "values": {"volume_Å3_per_atom": 15.13, "density_g_per_cm3": 4.77, "formation_energy_eV_per_atom": -0.378, "band_gap_eV": 0.0, "magnetic_order": "none"}, "measured": ["Measured at an unlisted temperature: a = 9.457 Å (Arkiv for Mineralogi och Geologi 24, 1, 1947; COD 9009863). Cells that old were often given in kX units, and so may be 0.2% too short. The relaxed volume is 0.2% larger. In the measured cell, the relaxed fractional coordinates put every atom within 0.03 Å of its measured place."], "notes_on_the_results": {"notes": ["Relaxed Ni₃S₄: space group Fd-3m, 14 atoms in the primitive cell, 15.13 Å³ per atom, 4.77 g/cm³", "Neighbours: Ni1 has 4 S at 2.19 Å [NiS₄ tetrahedron]. Ni2 has 6 S at 2.29 Å [NiS₆ octahedron, angles 86 to 94°]. S has 4 Ni (1 at 2.19 and 3 at 2.29 Å). The shortest Ni–Ni distance is 3.35 Å.", "Formation energy: −0.378 eV per atom, from ferromagnetic fcc Ni (space group Fm-3m) and orthorhombic S₈ (space group Fddd).", "Magnetism: no moments. No lower state came from starting with parallel or opposed spins.", "Band gap (PBE): none, so it is a metal. The density of states at the Fermi level, averaged over about 0.1 eV, is 0.64 per eV per atom."]}, "run_times": {"this_calculation": ["VASP, PBE single point, 6 runs (14 atoms): from 38 s (5×5×5 k-mesh, light settings) to 1.8 min (5×5×5 k-mesh, spin-polarised, light settings) on 16 vCPUs (AMD EPYC), summing to 7.0 min.", "VASP, PBE single point, 2 runs (28 atoms, 64 k-points, spin-polarised, light settings): 3.0 to 3.2 min each on 32 vCPUs.", "The learned potential PET-OMat, finite-difference Hessian to precondition DFT's relaxation (14 atoms): 12 s on 4 vCPUs (AMD EPYC).", "VASP, PBE relaxation (14 atoms, 5×5×5 k-mesh, 3 steps): 1.8 min on 16 vCPUs (AMD EPYC).", "VASP, PBE single point with band energies (14 atoms, 6×6×6 k-mesh, bands at 29 k-points): 2.3 min on 16 vCPUs (AMD EPYC).", "Together these used 6.3 vCPU-hours."]}}